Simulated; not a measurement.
{"formula": "CdInI3", "space_group": "C2/m", "property": "Bader charges", "method": {"name": "r²SCAN+rVV10, with Bader's analysis of the density", "program": "our DFT code", "known_error": "In our tests on over 100 crystals, our DFT code's and VASP's mean charges of an element differed by 0.01 e in the median, and by about 0.3 e at most, in perchlorates, where our DFT code's match a calculation with all the electrons."}, "notes": ["A Bader charge is not an oxidation state: in a salt it's usually smaller, and in an alloy it also counts how the atoms share the space.", "Our own script averages the atoms' charges, and gives any maximum of the density on a bond between two like atoms of a non-metal or metalloid to those atoms.", "The values leave out spin–orbit coupling.", "The remaining notes are on the crystal's structure and ground state.", "The gap of a halide in r²SCAN+rVV10 is typically 25 to 35% too narrow, by our tests."], "caution": "The crystal's structure or ground state is in some doubt; see the notes after the results.", "values": {"mean_charges_e": {"Cd": 0.82, "In": 0.66, "I": -0.49}, "mean_basin_volumes_Å3": {"Cd": 22.3, "In": 33.5, "I": 47.2}}, "structure": {"cell": {"a": 14.066, "b": 10.983, "c": 5.191, "beta": 91.5}, "sites": [["Cd", "4g", 0, 0.1816, 0], ["In", "4i", 0.2882, 0, 0.8385], ["I", "4i", 0.1126, 0, 0.2696], ["I", "8j", 0.1332, 0.3042, 0.7212]], "relaxed_in": "r²SCAN+rVV10", "starting_structure": "a calculated one from the Alexandria database"}, "ground_state": {"method": "r²SCAN+rVV10", "program": "our DFT code", "energy_above_hull_meV_per_atom": 53, "magnetic_order": "none"}, "notes_on_the_results": {"notes": ["The remaining notes are on the crystal's structure and ground state.", "The crystal's strongest bonds, judged by their lengths, formed layers before its relaxation, and now form a three-dimensional network.", "Another structure of this formula, one built by analogy in space group Pnma, lies 40 meV per atom below the crystal."]}, "run_times": {"this_property": ["Our DFT code, r²SCAN+rVV10 single point with Bader charges (10 atoms, 120 k-points): 28 s on 16 vCPUs (Intel Xeon)."]}}